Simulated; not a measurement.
{"formula": "HfO2", "space_group": "P2_1/c", "property": "a dopant's or impurity's charge states, levels and formation energy", "of": {"defect": "interstitial C"}, "series": ["Guests between the atoms in HfO2 (P2_1/c)", "C between the atoms in different crystals"], "results": {"r²SCAN": {"method": {"name": "r²SCAN supercell at one k-point, searched from several starting structures in PBEsol, with more supplied afterwards, corrected for its size, and set against HSE06's band edges, with the energies of the states that are stable or nearly so from a larger supercell of 144 atoms", "program": "VASP 6.6.1 for the supercells and the alignment of the band edges, and our DFT code for the host's permittivities, gap in HSE06 and competing phases, with our own scripts for the search, the relaxations and the size correction", "known_error": "As it's run here, against 10 measured levels of interstitials (all in Si or Ge), this method was 0.08 eV off on average, or 7% of the gap (18% at worst), where guessing mid-gap is 27% off. Any that it didn't find in the gap (2) count as at its edge. That passed our mark. The tests of the method as it's run here weren't blind: the calculation, and our rules for which values count, were refined after results on those cases had been seen, though nothing was fitted to them. Formation energies were checked only for 8 interstitial 3d metals in Si, and were 0.43 eV (16%) from measured ones on average, and mostly too low.", "formation_energies": "They are VASP's, all lowered by 0.13 eV, which is our DFT code's difference from it on single points at a charge of +2, each with its own elements. That is because VASP's PAW files here are lighter. At a charge of +4 the shifted energy still lies about 0.28 eV above our DFT code's."}, "values": {"host_band_gap_in_HSE06_eV": 5.68, "stable_charges": [4, 2, 1, 0, -2, -4], "further_charges_may_be_stable": true, "transition_levels": [{"charges": "+4/+2", "above_valence_band_eV": 1.98, "below_conduction_band_eV": 3.71}, {"charges": "+2/+1", "above_valence_band_eV": 3.32, "below_conduction_band_eV": 2.36}, {"charges": "+1/0", "above_valence_band_eV": 3.54, "below_conduction_band_eV": 2.15}, {"charges": "0/-2", "above_valence_band_eV": 3.56, "below_conduction_band_eV": 2.12}, {"charges": "-2/-4", "above_valence_band_eV": 4.39, "below_conduction_band_eV": 1.3}], "formation_energy_with_fermi_level_at_valence_band_top_eV": {"+4": -4.91, "+3": -2.51, "+2": -0.95, "+1": 2.37, "0": 5.91, "-1": 9.6, "-2": 13.03, "-4": 21.8}, "formation_energy_with_fermi_level_in_mid_gap_eV": 4.73, "growth_for_these_energies": {"favours_the_defect": "most", "chemical_potentials_from_elements_at_0_K_eV": {"C": 0.0}, "in_equilibrium_with": ["elemental C"]}, "unpaired_electrons": {"+4": 0, "+2": 0, "+1": 1, "0": 0, "-2": 0, "-4": 0}, "capture_of_a_carrier": {"charge_before": 4, "captures": "electron", "zero_phonon_line_eV": 3.29, "relaxation_energy_eV": 1.63, "mean_phonon_energy_meV": null, "huang_rhys_factor": null, "classical_barrier_to_nonradiative_capture_eV": null, "emission_peak_if_radiative_eV": 1.66, "emission_width_at_300_K_eV": null}}, "bader_charges": {"method": "Bader's partition of r²SCAN's density in our DFT code, on VASP's structures and spins, in units of e. They are usually much smaller than formal charges.", "by_the_cell's_charge": {"+4": {"guest": 2.27, "nearest_neighbours": [{"element": "O", "count": 3, "in_the_perfect_crystal": -1.34}]}, "+2": {"guest": 1.17, "nearest_neighbours": [{"element": "O", "count": 2, "mean_charge": -1.32, "in_the_perfect_crystal": -1.34}]}, "+1": {"guest": 0.54, "nearest_neighbours": [{"element": "O", "count": 2, "mean_charge": -1.29, "in_the_perfect_crystal": -1.34}]}, "0": {"guest": -0.04, "nearest_neighbours": [{"element": "O", "count": 2, "mean_charge": -1.23, "in_the_perfect_crystal": -1.34}]}, "−2": {"guest": -0.97, "nearest_neighbours": [{"element": "O", "count": 1, "mean_charge": -1.18, "in_the_perfect_crystal": -1.39}]}, "−4": {"guest": -1.99, "nearest_neighbours": [{"element": "Hf", "count": 4, "mean_charge": 2.55, "in_the_perfect_crystal": 2.73}]}}}, "second_code": {"method": "Our DFT code repeated the stable states in r²SCAN as single points on VASP's structures and spins, with its own PAW files and its own energies of the elements. It then searched each for a lower electronic state, with the spin free and the atoms held. The structures, the band edges, any change in a larger supercell and any hydrogen-like estimate are taken from the first calculation, so those aren't checked.", "levels_above_valence_band": {"(+4/+2)": {"VASP_eV": 1.98, "dft_eV": 2.12, "difference_as_percent_of_the_gap": 2.4}, "(+2/+1)": {"VASP_eV": 3.32, "dft_eV": 3.42, "difference_as_percent_of_the_gap": 1.7}, "(+1/0)": {"VASP_eV": 3.54, "dft_eV": 3.61, "difference_as_percent_of_the_gap": 1.3}, "(0/−2)": {"VASP_eV": 3.56, "dft_eV": 3.57, "difference_as_percent_of_the_gap": 0.1}, "(−2/−4)": {"VASP_eV": 4.39, "dft_eV": 4.38, "difference_as_percent_of_the_gap": -0.1}}, "formation_energy_from_the_elements_in_mid_gap": {"VASP_eV": 4.86, "dft_eV": 4.73, "difference_as_percent": -2.7}, "search_by_charge": {"+4": "It found no state more than 0.05 eV lower.", "+2": "It found no state more than 0.05 eV lower.", "+1": "It found no state more than 0.05 eV lower.", "0": "It found no state more than 0.05 eV lower.", "−2": "It found no state more than 0.05 eV lower.", "−4": "It found no state more than 0.05 eV lower."}}, "g0w0": {"method": "Our DFT code ran G₀W₀ from r²SCAN, without spin–orbit coupling, on the host's own cell, with a k-mesh of 3×3×3, and on the defect's closed shells, with the supercell's 72 sites and one k-point. A closed shell's quasiparticle gives the level with the atoms held, and our own code corrects that for the cell's size, taking its charge as a point. VASP's energy of the relaxation that follows is added where an electron leaves, and subtracted where one arrives. A level that takes several electrons at once is the mean of its steps. These levels weren't converged in the cell's size or checked against measurements, and a d or f level can depend strongly on the functional from which G₀W₀ starts.", "host's_gap_eV": 6.11, "levels": {"(+4/+2)": {"r²SCAN's_level_as_percent_of_HSE06's_gap": 35, "G₀W₀'s_level_above_its_valence_band_eV": 2.04, "as_percent_of_its_gap": 33, "steps": [{"from_charge": 4, "to_charge": 3, "G₀W₀'s_level_with_the_atoms_held_eV": 4.6, "r²SCAN's_relaxation_energy_eV": 1.63, "change_in_a_larger_supercell_eV": -0.19}, {"from_charge": 2, "to_charge": 3, "G₀W₀'s_level_with_the_atoms_held_eV": -0.22, "r²SCAN's_relaxation_energy_eV": 1.48, "change_in_a_larger_supercell_eV": 0.04}]}, "(+2/+1)": {"r²SCAN's_level_as_percent_of_HSE06's_gap": 58, "G₀W₀'s_level_above_its_valence_band_eV": 3.66, "as_percent_of_its_gap": 60, "steps": [{"from_charge": 2, "to_charge": 1, "G₀W₀'s_level_with_the_atoms_held_eV": 4.96, "r²SCAN's_relaxation_energy_eV": 1.27, "change_in_a_larger_supercell_eV": -0.03}]}, "(+1/0)": {"r²SCAN's_level_as_percent_of_HSE06's_gap": 62, "G₀W₀'s_level_above_its_valence_band_eV": 3.73, "as_percent_of_its_gap": 61, "steps": [{"from_charge": 0, "to_charge": 1, "G₀W₀'s_level_with_the_atoms_held_eV": 2.38, "r²SCAN's_relaxation_energy_eV": 1.37, "change_in_a_larger_supercell_eV": -0.02}]}}}}, "HSE06": {"method": {"name": "HSE06 supercell at one k-point, with the atoms relaxed from where r²SCAN left them after a search in PBEsol, and from the structures that were supplied afterwards, and corrected for its size, with r²SCAN's changes of energy in a larger supercell of 144 atoms", "program": "Our DFT code, after the semilocal runs in VASP 6.6.1, with our own scripts for the search, the relaxations and the size correction", "known_error": "As it's run here, against 9 measured levels of interstitials (all in Si or Ge), this method was 0.13 eV off on average, or 12% of the gap (28% at worst), where guessing mid-gap is 26% off. Any that it didn't find in the gap (2) count as at its edge. That missed our pass mark, since it lacked over a fifth of the levels. It gave no value for 1 more. The tests of the method as it's run here weren't blind: the calculation, and our rules for which values count, were refined after results on those cases had been seen, though nothing was fitted to them."}, "values": {"host_band_gap_eV": 5.72, "stable_charges": [4, 2, 1, -2, -4], "further_charges_may_be_stable": true, "transition_levels": [{"charges": "+4/+2", "above_valence_band_eV": 2.29, "below_conduction_band_eV": 3.44}, {"charges": "+2/+1", "above_valence_band_eV": 3.58, "below_conduction_band_eV": 2.14}, {"charges": "+1/-2", "above_valence_band_eV": 3.67, "below_conduction_band_eV": 2.05}, {"charges": "-2/-4", "above_valence_band_eV": 4.57, "below_conduction_band_eV": 1.16}]}}, "DD-RSH-CAM": {"method": {"name": "DD-RSH-CAM supercell at one k-point, with the atoms relaxed from where r²SCAN left them after a search in PBEsol, and from the structures that were supplied afterwards, and corrected for its size, with r²SCAN's changes of energy in a larger supercell of 144 atoms", "program": "Our DFT code, after the semilocal runs in VASP 6.6.1, with our own scripts for the search, the relaxations and the size correction", "known_error": "As it's run here, against 9 measured levels of interstitials (all in Si or Ge), this method was 0.23 eV off on average, or 20% of the gap (54% at worst), and mostly too high, where guessing mid-gap is 26% off. Any that it didn't find in the gap (2) count as at its edge. That missed our pass mark, since it lacked over a fifth of the levels. It gave no value for 1 more. The tests of the method as it's run here weren't blind: the calculation, and our rules for which values count, were refined after results on those cases had been seen, though nothing was fitted to them."}, "values": {"host_band_gap_eV": 6.84, "stable_charges": [4, 2, 1, -2, -4], "further_charges_may_be_stable": true, "transition_levels": [{"charges": "+4/+2", "above_valence_band_eV": 3.03, "below_conduction_band_eV": 3.82}, {"charges": "+2/+1", "above_valence_band_eV": 4.39, "below_conduction_band_eV": 2.46}, {"charges": "+1/-2", "above_valence_band_eV": 4.44, "below_conduction_band_eV": 2.4}, {"charges": "-2/-4", "above_valence_band_eV": 5.36, "below_conduction_band_eV": 1.48}]}}}, "formation_energy_from_the_elements_in_mid_gap": {"about": "The guest comes from its element at 0 K, and any atom that it replaces returns to its own, so no compound limits their chemical potentials. The Fermi level is in the middle of HSE06's gap, and each method has its own lowest charge there. The elements have r²SCAN's structures and magnetic orders in each method, but for weak moments and moves worth under 0.05 eV, and any change that r²SCAN found in a larger supercell is added in each, unless the notes on HSE06 say otherwise. Unless it's noted otherwise, the r²SCAN and rev-vdW-DF2 values are VASP's, shifted by our DFT code's difference from it on single points in r²SCAN. The HSE06 value comes from the same code and supercells as its levels, with no dispersion forces. The rev-vdW-DF2 value comes from single points in VASP on r²SCAN's structures and spins, at each charge within 0.5 eV of the lowest in r²SCAN. HSE06's and rev-vdW-DF2's formation energies haven't been checked against measurements.", "r²SCAN": {"program": "VASP, shifted towards our DFT code", "charge": 2, "energy_eV": 4.73}, "HSE06": {"program": "our DFT code", "charge": 2, "energy_eV": 4.57, "by_charge_with_fermi_level_at_valence_band_top_eV": {"+4": -5.74, "+2": -1.16, "+1": 2.42, "−2": 13.44, "−4": 22.57}}, "rev-vdW-DF2": {"program": "VASP, shifted towards our DFT code", "charge": 2, "energy_eV": 4.62}, "agreement": {"on_the_sign": "they agree", "spread_eV": 0.16, "spread_as_percent_of_the_mean_size": 3}}, "explaining_quantities": {"about": "These are for the first supercell, and the charges that came out stable, except those whose energy is only an estimate. Each functional relaxes from the last one's structure, and stops once it's predicted to gain under 8 meV more (16 in r²SCAN, after its first step), so distances may be a few hundredths of an Å off its own minimum, or still the last one's. One k-point can split bonds that should be equal, by as much as 6% for a soft centre in a narrow gap, and so a splitting of that size doesn't show a real distortion. A guest's move off its site may be false too. Orbitals are Kohn–Sham ones at the supercell's one k-point, which misses the band edges, and count from that functional's own valence-band top with no correction for the cell's charge, so they aren't transition levels. The nearest atoms needn't all be bonded.", "host_band_edges_on_r²SCAN's_structure_with_the_mean_potentials_aligned": {"r²SCAN": {"valence_band_top_eV": 0.0, "conduction_band_bottom_eV": 4.55}, "HSE06": {"valence_band_top_eV": -0.7, "conduction_band_bottom_eV": 4.98}}, "host_static_permittivity_in_r²SCAN_principal_values": [14.6, 18.2, 20.1], "r²SCAN": {"moments_and_shares": "within VASP's atomic spheres", "by_charge": {"+4": {"nearest_atoms_Å": {"O": [1.33, 2.45]}, "largest_move_of_a_host_atom_Å": 0.88, "the_cell's_moment_μB": 0, "highest_filled_orbital": {"eV": -0.15, "percent_on_the_guest": 0}, "lowest_empty_orbital": {"eV": 3.65, "percent_on_the_guest": 31}}, "+2": {"no_atom_moved_in_this_functional": true, "nearest_atoms_Å": {"O": [1.34, 2.44], "Hf": [2.33]}, "largest_move_of_a_host_atom_Å": 0.47, "the_cell's_moment_μB": 0, "highest_filled_orbital": {"eV": 0.24, "percent_on_the_guest": 23}, "lowest_empty_orbital": {"eV": 3.67, "percent_on_the_guest": 45}}, "+1": {"no_atom_moved_in_this_functional": true, "nearest_atoms_Å": {"O": [1.41, 1.43], "Hf": [2.31, 2.4]}, "largest_move_of_a_host_atom_Å": 0.35, "the_cell's_moment_μB": 1, "moment_on_the_guest_μB": 0.37, "highest_filled_orbital": {"eV": 2.25, "percent_on_the_guest": 40}, "lowest_empty_orbital": {"eV": 4.14, "percent_on_the_guest": 24}}, "0": {"no_atom_moved_in_this_functional": true, "nearest_atoms_Å": {"O": [1.47, 1.61], "Hf": [2.25, 2.25]}, "largest_move_of_a_host_atom_Å": 0.3, "the_cell's_moment_μB": 0, "highest_filled_orbital": {"eV": 2.2, "percent_on_the_guest": 35}, "lowest_empty_orbital": {"eV": 4.83, "percent_on_the_guest": 0}}, "-2": {"no_atom_moved_in_this_functional": true, "nearest_atoms_Å": {"O": [1.4], "Hf": [2.06, 2.15, 2.21]}, "largest_move_of_a_host_atom_Å": 1.36, "the_cell's_moment_μB": 0, "highest_filled_orbital": {"eV": 1.89, "percent_on_the_guest": 26}, "lowest_empty_orbital": {"eV": 4.87, "percent_on_the_guest": 0}}, "-4": {"nearest_atoms_Å": {"Hf": [2.09, 2.12, 2.15, 2.16]}, "largest_move_of_a_host_atom_Å": 3.14, "the_cell's_moment_μB": 0, "highest_filled_orbital": {"eV": 1.46, "percent_on_the_guest": 33}, "lowest_empty_orbital": {"eV": 4.94, "percent_on_the_guest": 0}}}}, "HSE06": {"moments_and_shares": "Hirshfeld's and Voronoi's, in our DFT code", "by_charge": {"+4": {"nearest_atoms_Å": {"O": [1.38, 1.38, 1.39, 1.42]}, "largest_move_of_a_host_atom_Å": 0.85, "the_cell's_moment_μB": 0, "highest_filled_orbital": {"eV": -0.16, "percent_on_the_guest": 0}, "lowest_empty_orbital": {"eV": 5.84, "percent_on_the_guest": 1}}, "+2": {"nearest_atoms_Å": {"O": [1.3, 1.33, 2.44], "Hf": [2.35]}, "largest_move_of_a_host_atom_Å": 0.47, "the_cell's_moment_μB": 0, "highest_filled_orbital": {"eV": 0.37, "percent_on_the_guest": 31}, "lowest_empty_orbital": {"eV": 4.96, "percent_on_the_guest": 46}}, "+1": {"nearest_atoms_Å": {"O": [1.41, 1.42], "Hf": [2.32, 2.39]}, "largest_move_of_a_host_atom_Å": 0.35, "the_cell's_moment_μB": 1, "moment_on_the_guest_μB": 0.49, "highest_filled_orbital": {"eV": 2.52, "percent_on_the_guest": 49}, "lowest_empty_orbital": {"eV": 5.21, "percent_on_the_guest": 35}}, "-2": {"nearest_atoms_Å": {"O": [1.4], "Hf": [2.05, 2.15, 2.19]}, "largest_move_of_a_host_atom_Å": 1.37, "the_cell's_moment_μB": 0, "highest_filled_orbital": {"eV": 2.06, "percent_on_the_guest": 40}, "lowest_empty_orbital": {"eV": 6.04, "percent_on_the_guest": 0}}, "-4": {"nearest_atoms_Å": {"Hf": [2.08, 2.12, 2.15, 2.15]}, "largest_move_of_a_host_atom_Å": 3.14, "the_cell's_moment_μB": 0, "highest_filled_orbital": {"eV": 1.74, "percent_on_the_guest": 52}, "lowest_empty_orbital": {"eV": 6.11, "percent_on_the_guest": 1}}}}, "DD-RSH-CAM": {"moments_and_shares": "Hirshfeld's and Voronoi's, in our DFT code", "by_charge": {"+4": {"nearest_atoms_Å": {"O": [1.37, 1.38, 1.38, 1.42]}, "largest_move_of_a_host_atom_Å": 0.87, "the_cell's_moment_μB": 0, "highest_filled_orbital": {"eV": -0.16, "percent_on_the_guest": 0}, "lowest_empty_orbital": {"eV": 6.94, "percent_on_the_guest": 1}}, "+2": {"nearest_atoms_Å": {"O": [1.29, 1.3, 2.45], "Hf": [2.36]}, "largest_move_of_a_host_atom_Å": 0.48, "the_cell's_moment_μB": 0, "highest_filled_orbital": {"eV": 0.51, "percent_on_the_guest": 35}, "lowest_empty_orbital": {"eV": 6.27, "percent_on_the_guest": 42}}, "+1": {"nearest_atoms_Å": {"O": [1.41, 1.42], "Hf": [2.32, 2.39]}, "largest_move_of_a_host_atom_Å": 0.34, "the_cell's_moment_μB": 1, "moment_on_the_guest_μB": 0.51, "highest_filled_orbital": {"eV": 2.75, "percent_on_the_guest": 50}, "lowest_empty_orbital": {"eV": 6.41, "percent_on_the_guest": 34}}, "-2": {"nearest_atoms_Å": {"O": [1.39], "Hf": [2.05, 2.15, 2.2]}, "largest_move_of_a_host_atom_Å": 1.36, "the_cell's_moment_μB": 0, "highest_filled_orbital": {"eV": 2.38, "percent_on_the_guest": 42}, "lowest_empty_orbital": {"eV": 7.15, "percent_on_the_guest": 0}}, "-4": {"nearest_atoms_Å": {"Hf": [2.09, 2.13, 2.16, 2.16]}, "largest_move_of_a_host_atom_Å": 3.16, "the_cell's_moment_μB": 0, "highest_filled_orbital": {"eV": 2.05, "percent_on_the_guest": 54}, "lowest_empty_orbital": {"eV": 7.23, "percent_on_the_guest": 1}}}}}, "structure": {"host": {"relaxed_in": "r²SCAN", "relaxed_by": "our DFT code", "cell": {"a": 5.113, "b": 5.182, "c": 5.295, "beta": 99.47}, "sites": [["Hf", "4e", 0.2237, 0.0419, 0.2917], ["O", "4e", 0.052, 0.7423, 0.5215], ["O", "4e", 0.4299, 0.1661, 0.6561]], "starting_structure": "a measured one from the Crystallography Open Database"}, "defect_in_r²SCAN": {"supercell_vectors_Å": [[5.978, -5.182, -5.23], [5.978, 5.182, -5.23], [3.385, 0.0, 10.441]], "the_16_nearest_atoms_from_the_guest_by_charge_Å": {"+4": [["O", 0.2, -1.0, 0.78], ["O", -0.04, 0.02, -1.28], ["O", -0.45, 1.09, 0.59], ["O", 2.34, 0.65, -0.34], ["Hf", -2.05, -0.39, 1.39], ["Hf", -1.35, 2.01, -1.35], ["Hf", 1.92, -0.9, -1.8], ["Hf", 1.41, 2.34, 0.88], ["O", 0.7, -2.51, -1.24], ["O", -2.8, 0.75, -0.3], ["O", -2.32, -1.79, -0.13], ["O", 0.51, 2.76, -1.08], ["O", 1.86, 0.82, 2.25], ["O", -0.94, 0.2, 3.03], ["Hf", 1.36, -3.07, 0.7], ["O", 2.93, -1.86, -0.2]], "+2": [["O", -0.29, -0.87, 0.94], ["O", -0.68, 1.14, 0.21], ["Hf", 1.22, -0.35, -1.96], ["O", 2.05, 1.16, -0.63], ["O", -0.45, 0.77, -2.36], ["O", 0.19, -2.08, -1.43], ["Hf", -2.37, 0.03, 1.12], ["O", 1.48, 1.16, 1.96], ["O", 2.45, -1.44, -0.39], ["Hf", 0.93, -2.7, 0.5], ["Hf", 1.0, 2.7, 0.59], ["O", -2.71, -1.42, -0.37], ["O", -1.32, 0.7, 2.8], ["O", 1.85, -1.52, 2.19], ["Hf", -1.67, 2.25, -1.67], ["Hf", 3.11, 0.05, 0.99]], "+1": [["O", 0.13, 0.84, -1.13], ["O", 0.5, -1.29, -0.35], ["Hf", -1.31, 0.35, 1.87], ["Hf", 2.12, 0.0, -1.11], ["O", 0.28, -0.84, 2.36], ["O", -2.19, -1.16, 0.57], ["O", -0.35, 2.12, 1.37], ["O", -1.66, -1.18, -2.04], ["Hf", -1.06, 2.66, -0.57], ["O", -2.59, 1.43, 0.33], ["Hf", -1.13, -2.69, -0.64], ["O", 2.59, 1.47, 0.32], ["Hf", 1.51, -2.25, 1.59], ["O", 1.19, -0.69, -2.91], ["O", 2.98, -1.09, 0.54], ["Hf", -0.58, 0.32, -3.27]], "0": [["O", 0.14, -1.2, -0.84], ["O", -0.05, -0.53, 1.51], ["Hf", 1.53, 0.29, -1.62], ["Hf", -1.78, 0.61, 1.25], ["O", -0.13, 1.42, -2.08], ["O", -0.72, 2.35, 0.73], ["Hf", 1.2, -2.09, 0.92], ["O", -2.55, -0.92, -0.07], ["O", 2.69, -0.9, -0.09], ["O", 2.28, 1.75, -0.3], ["Hf", -1.48, -2.47, -1.26], ["O", -0.61, -3.07, 0.61], ["O", 1.72, 1.71, 2.28], ["Hf", -1.36, 2.8, -1.24], ["O", -2.93, 1.65, -0.32], ["O", -2.01, -0.96, -2.66]], "-2": [["O", 0.97, -0.81, -0.61], ["Hf", -1.53, 1.05, 0.89], ["Hf", 0.67, -1.48, 1.42], ["Hf", 1.13, 1.45, -1.23], ["Hf", -1.06, -1.05, -1.63], ["O", -2.41, 0.38, -0.94], ["O", -0.57, -2.66, -0.24], ["O", -0.43, 0.03, 2.7], ["O", -0.45, 2.7, -0.26], ["O", 0.48, 0.11, -2.77], ["O", 2.42, -0.38, 1.68], ["O", 1.92, 2.2, 0.65], ["O", 3.03, 0.59, -1.03], ["O", -2.75, -0.38, 1.72], ["O", -0.85, 2.55, 2.35], ["O", 1.84, -3.04, 0.71]], "-4": [["Hf", -0.97, -1.23, -1.37], ["Hf", 1.55, 1.04, -1.01], ["Hf", -0.97, 1.53, 1.16], ["Hf", 1.14, -1.03, 1.51], ["O", 2.49, 0.37, 0.81], ["O", -0.41, 0.08, 2.66], ["O", 0.6, 2.72, 0.17], ["O", 0.66, -2.7, 0.3], ["O", 0.56, 0.06, -2.75], ["O", -1.81, 2.32, -0.64], ["O", -2.9, -0.95, -0.52], ["O", -2.04, 0.29, -2.32], ["O", -2.89, 0.78, 1.16], ["O", 2.84, -0.38, -1.76], ["O", -2.18, -2.16, 1.88], ["O", -1.65, -3.12, -0.76]]}}}, "notes": {"on all the methods": ["Charges from +4 to −4 were calculated, in a supercell of 72 atoms whose images lie 9.5 Å apart. There, at one mean-value k-point, away from Γ, VASP relaxed 131 defect structures with PBEsol, and then, with r²SCAN, the best at each charge that the defect held. A relaxation stops, often at its first step in the second functional, once it is predicted to gain under 4 meV more in the first or 8 meV in the second (16 after its first step), and that gain is counted. One that runs out of steps may have up to 50 meV left. The size correction (after Kumagai and Oba) uses a static permittivity of 15 to 20 by axis. Of the structures in PBEsol, 72 began from random places, at charges of +4, +2, +1, 0, −1 and −2, and three of these came to no usable end. Where PBEsol left other forms near the best there, the lowest few were relaxed in r²SCAN too. Last, eleven in PBEsol began from the best structure of a nearby charge. That stage, with its finds carried to nearby charges, lowered the first supercell's own state by 0.14 eV at −1. Since the first supercell's size can decide between close structures, two more of them, at charges of +4 and 0, were relaxed in r²SCAN in a larger one too. No clearly lower state came of that. After all that, five more structures were supplied, since other runs of ours suggested a lower state or a further stable charge. At +4, +3, −3 and −4 there were five from a separate search of ours for the same defect, in r²SCAN and HSE06, whose moves of the atoms were copied from a wider supercell. Each was relaxed in r²SCAN in the first supercell and, if it was sound there, in the larger one, which decides. That lowered r²SCAN's own state by 0.35 eV at +3. At −3 and −4 it gave the only state that the defect holds by itself in r²SCAN. At +4 it gave no clearly lower state that is counted in r²SCAN. This study's search in PBEsol hadn't reached −3 and −4. No such find was supplied at other charges, whose changes in the larger supercell stay as they were.", "But for what was supplied, only its likeliest places and some random ones were calculated, so a lower one may have been missed.", "A guest that takes a host atom's site, and leaves that atom between the others, can count as this defect too, but the search often misses such forms. The values aren't compared with those of the two as separate defects, which may cost less.", "At a charge of −4 it has in effect taken one O's site in the first supercell, so the atom without a site is the host's.", "Only the nearest neighbours are listed, so longer bonds may be left out.", "Every value leaves out spin–orbit coupling, which in r²SCAN hardly changes the host's gap.", "The host was relaxed with its symmetry kept. On a coarser k-mesh that both codes took, VASP's gap with the supercell's PAW files differs from our DFT code's in HSE06 by −0.087 eV (−1.5%), and in DD-RSH-CAM by −0.165 eV (−2.4%). The conduction-band bottom is set by our DFT code's gap, so depths below it from VASP's cells would change by as much against VASP's own.", "DD-RSH-CAM's share of exact exchange comes from the electronic permittivity in r²SCAN, and wasn't made self-consistent. Fitted to the screening in the random-phase approximation on r²SCAN's bands, its inverse range is 1.51 Å⁻¹.", "The search can still miss a lower structure. In 91 settled defects of a random sample, twelve further random starting structures at each charge that they held lowered the least energy at some Fermi level by over 0.1 eV in 11, in r²SCAN's first supercell. The median of those falls was 0.4 eV (17% of the gap), and the largest 1.9 eV. Counting unstable charges too, 27 of 424 states fell by over 0.1 eV. This record's values include no such further random structures.", "At a charge of −1, the stage with random starts replaced the search's earlier state, for a gain of under 0.5 eV. That earlier state didn't go on to any larger supercell or hybrid, where it could be the lower. ", "To scale any error here, 0.1 eV is 1.8% of this crystal's gap in HSE06. The tests and other runs of ours that the methods' notes cite mostly used earlier builds of the programs."], "on r²SCAN": ["Aligned by the mean electrostatic potential, HSE06's valence-band top lies 0.70 eV below r²SCAN's, and its conduction-band bottom 0.43 eV above r²SCAN's, whose gap is 4.55 eV with the supercell's settings. Unless it is said below, a deep level stays put while those edges move, so its depth changes by that edge's shift.", "With r²SCAN, VASP also relaxed the states that are stable or nearly so in a larger supercell, of 144 atoms whose images lie 12.4 Å apart, and corrected them likewise. That changed their energies by +0.23 eV at +4, +0.03 eV at +3, +0.07 eV at +2, +0.05 eV at +1, +0.03 eV at 0, 0.00 eV at −1, −0.04 eV at −2, −0.08 eV at −3 and −0.16 eV at −4. The results include those changes, while the structures and the relaxation that follows a capture are the first cell's. Any other charge takes the change of the nearest one that was repeated. Counting from the valence-band top, the first cell alone gave (+4/+2) at 2.05 eV; (+2/+1) at 3.35 eV; (+1/0) at 3.56 eV; (0/−2) at 3.59 eV; (−2/−4) at 4.45 eV.", "The level (+4/+2) takes more than one electron at once (negative U), and there the charge +3 lies 0.42 eV higher. The level (0/−2) takes more than one electron at once (negative U), and there the charge −1 lies 0.14 eV higher. The level (−2/−4) takes more than one electron at once (negative U), and there the charge −3 lies 1.17 eV higher.", "At a charge of +1, with one unpaired electron and 52% of the atoms' spin on one C, it has 2 O at 1.42 Å. At a charge of 0, it has 2 O at 1.47 to 1.61 Å. At a charge of −2, it has 1 O at 1.40 Å, and one O atom has moved 1.4 Å away from it.", "At a charge of +4 the defect can capture an electron from the conduction-band bottom, which frees 3.29 eV. The atoms then move, by 10.1 amu^½ Å in mass-weighted distance, and give 1.63 eV to phonons, so the emission peaks at 1.66 eV. Of that relaxation, 0.30 eV is the correction for the cell's size, mostly for the ions' polarisation beyond it. The motion and its forces are only those within the cell. Any error in HSE06's gap passes into these energies. So this capture's relaxation may include a step from one well to another, which one pair of parabolas doesn't describe, and no phonon energy, Huang–Rhys factor, barrier or width is given. This capture is at the level (+4/+3), 2.40 eV above the valence-band top and 3.29 eV below the conduction-band bottom. That isn't among the levels above, since the state at a charge of +3 misses being stable by 0.42 eV where it comes nearest. In that state, with one unpaired electron and 56% of the atoms' spin on one C, it has 3 O at 1.36 to 1.40 Å. In our tests of an earlier version of this method in GaN, emission peaks were 0.15 to 0.9 eV too low, or 4 to 26% of its gap.", "The study stops at a charge of −4, though the defect may have room for more electrons. So a level may be missing, and the formation energy too high where the Fermi level is high.", "With the Fermi level at the valence-band top, the formation energy is 18.58 eV at a charge of −3. By these runs that charge is never stable.", "With the Fermi level less than 1.23 eV above the valence-band top, or less than 0.23 eV below the conduction-band bottom, its energy is below zero, so it would form until it had pushed the Fermi level back.", "The size correction reaches 2.0 eV in the first supercell, so the energy at a charge of +4 is less sure. The charge +1 is stable by only 0.11 eV, which is within this method's error, so it may not be stable at all. Its structure at a charge of −4 isn't described here, and may differ by bonds that are broken or made. HSE06 often makes so wide a gap too narrow, by a few tenths of an eV or, in the widest, by over 2 eV, so levels may lie further from one edge or both than is given, and one just inside the true gap may be missed. The edges' error also passes into the formation energies of charged states, and of those with a shallow or localised carrier.", "The chemical potentials rest on energies at 0 K in r²SCAN, by our DFT code, of the elements, the host and any competing phases, each relaxed within its symmetry and searched for lower magnetic states in small cells. Those phases were picked from lists of known and predicted crystals by earlier calculations and learned potentials' estimates, so one may have been missed. Unmeasured cells that seem to be only the host with a little of the guest weren't counted."], "on HSE06": ["Our DFT code then relaxed the perfect cell and twelve of the defect's structures in HSE06, on the same lattice. The perfect cell's atoms hardly moved. The valence-band top and the gap of 5.72 eV are HSE06's by our DFT code for the crystal's own cell, whose atoms were relaxed likewise, but on a k-mesh and with its symmetry kept. That widened the gap by 0.04 eV.", "At each structure's end our DFT code searched for a lower electronic state, with the net spin free. The atoms were held in that search, so it can miss a state that is lower only once they have moved. For the states that count it found none more than 0.03 eV lower.", "Last, this hybrid relaxed the defect straight from each supplied structure. At +4, +3, −3 and −4 that gave the state that counts, whose gain on relaxing is from there.", "With r²SCAN, VASP also relaxed the states that are stable or nearly so in a larger supercell, of 144 atoms whose images lie 12.4 Å apart, and corrected them likewise. That changed their energies by +0.23 eV at +4, +0.03 eV at +3, +0.07 eV at +2, +0.05 eV at +1, +0.03 eV at 0, 0.00 eV at −1, −0.04 eV at −2, −0.08 eV at −3 and −0.16 eV at −4. HSE06 wasn't run in that cell, and its energies at those charges are given the same changes. Any other charge takes the change of the nearest one that was repeated. But the hybrid's state takes +0.10 eV at +4 instead, which is r²SCAN's change for another of its structures or spins.", "As the Fermi level rises through the gap, the defect's charge goes from +4 to +2, then +1, then −2, then −4. (+4/+2) lies 2.29 eV above the valence-band top and 3.44 eV below the conduction-band bottom. It takes more than one electron at once (negative U), and there the charge +3 lies 0.58 eV higher. (+2/+1) lies 3.58 eV above the valence-band top and 2.14 eV below the conduction-band bottom. (+1/−2) lies 3.67 eV above the valence-band top and 2.05 eV below the conduction-band bottom. It takes more than one electron at once (negative U), and there the charge 0 lies 0.03 eV higher and −1 lies 0.23 eV higher. (−2/−4) lies 4.57 eV above the valence-band top and 1.16 eV below the conduction-band bottom. It takes more than one electron at once (negative U), and there the charge −3 lies 1.29 eV higher.", "Counting from the valence-band top, the study from r²SCAN's energies, in HSE06's gap of 5.68 eV on r²SCAN's structure, has (+4/+2) at 1.98 eV; (+2/+1) at 3.32 eV; (+1/0) at 3.54 eV; (0/−2) at 3.56 eV; (−2/−4) at 4.39 eV.", "At a charge of +1, with one unpaired electron and 49% of the atoms' spin on one C, it has 2 O at 1.42 Å. At a charge of +4, it has 4 O at 1.38 to 1.42 Å, and 3 O atoms have moved 0.7 to 0.9 Å towards it. At a charge of −2, it has 1 O at 1.40 Å, and one O atom has moved 1.4 Å away from it. At a charge of −4, it has 4 Hf at 2.08 to 2.15 Å, and one O atom has moved 3.1 Å away from it.", "At a charge of 0 it can rearrange, but the best such structure that was found misses being stable by 0.03 eV where it comes nearest: it has 2 O at 1.47 to 1.61 Å.", "The defect's own relaxation in HSE06 gained 0.49 eV at +4, 0.59 eV at +3, 0.03 eV at +2, 0.01 eV at +1, 0.01 eV at 0, 0.01 eV at −1, 0.01 eV at −2, 0.45 eV at −3 and 0.46 eV at −4.", "The following capture's numbers are only for information, and aren't settled, since one of its two states isn't counted as stable. At a charge of −2 the defect can capture a hole from the valence-band top, which frees 3.45 eV. Of that relaxation, 0.35 eV is the correction for the cell's size, mostly for the ions' polarisation beyond it. The motion and its forces are only those within the cell. An atom moves by 1.5 Å or more, even to the nearest copy of the final structure. By the forces that set off that motion, the phonons' mean energy is 70 meV, and so the Huang–Rhys factor is 18. That makes the band 0.71 eV wide at half its height in the cold, and 0.76 eV at 300 K. The two states' parabolas cross 0.91 eV up, which is the classical barrier to capture without light. Any error in HSE06's gap passes into these energies. This capture is at the level (−1/−2), 3.45 eV above the valence-band top and 2.28 eV below the conduction-band bottom. That isn't among the levels above, since the state at a charge of −1 misses being stable by 0.23 eV where it comes nearest. In that state, with one unpaired electron and 46% of the atoms' spin on one C, it has 1 O at 1.43 Å.", "The study stops at a charge of −4, though the defect may have room for more electrons. So a level may be missing where the Fermi level is high.", "HSE06 often makes so wide a gap too narrow, by a few tenths of an eV or, in the widest, by over 2 eV, so levels may lie further from one edge or both than is given, and one just inside the true gap may be missed."], "on DD-RSH-CAM": ["Our DFT code then relaxed the perfect cell and twelve of the defect's structures in DD-RSH-CAM, on the same lattice. The perfect cell's atoms moved by up to 0.02 Å, which gained 0.04 eV, and the defect's structures were given the same moves beforehand. The valence-band top and the gap of 6.84 eV are DD-RSH-CAM's by our DFT code for the crystal's own cell, whose atoms were relaxed likewise, but on a k-mesh and with its symmetry kept. That widened the gap by 0.09 eV. DD-RSH-CAM's share of exact exchange falls from 100% at short range to 22% at long range, which is the inverse of the crystal's electronic permittivity, and is half way between at 0.3 Å. Where a band edge is made of d levels whose shell isn't full, DD-RSH-CAM's gap can be far too wide: by 1 to 3 eV in the monoxides from MnO to NiO (Liu et al., 2020, J. Phys.: Condens. Matter 32, 015502). In our tests it is 0.7 eV too wide in TiO₂, whose shell is empty, and in LiCoO₂, whose cobalt has no moment, it is 6.5 eV where HSE06 gives 4.2.", "At each structure's end our DFT code searched for a lower electronic state, with the net spin free. The atoms were held in that search, so it can miss a state that is lower only once they have moved. For the states that count it found none more than 0.03 eV lower.", "Last, this hybrid relaxed the defect straight from each supplied structure. At +4, +3, −3 and −4 that gave the state that counts, whose gain on relaxing is from there.", "With r²SCAN, VASP also relaxed the states that are stable or nearly so in a larger supercell, of 144 atoms whose images lie 12.4 Å apart, and corrected them likewise. That changed their energies by +0.23 eV at +4, +0.03 eV at +3, +0.07 eV at +2, +0.05 eV at +1, +0.03 eV at 0, 0.00 eV at −1, −0.04 eV at −2, −0.08 eV at −3 and −0.16 eV at −4. DD-RSH-CAM wasn't run in that cell, and its energies at those charges are given the same changes. Any other charge takes the change of the nearest one that was repeated. But the hybrid's state takes +0.10 eV at +4 instead, which is r²SCAN's change for another of its structures or spins.", "As the Fermi level rises through the gap, the defect's charge goes from +4 to +2, then +1, then −2, then −4. (+4/+2) lies 3.03 eV above the valence-band top and 3.82 eV below the conduction-band bottom. It takes more than one electron at once (negative U), and there the charge +3 lies 0.51 eV higher. (+2/+1) lies 4.39 eV above the valence-band top and 2.46 eV below the conduction-band bottom. (+1/−2) lies 4.44 eV above the valence-band top and 2.40 eV below the conduction-band bottom. It takes more than one electron at once (negative U), and there the charge 0 lies 0.07 eV higher and −1 lies 0.26 eV higher. (−2/−4) lies 5.36 eV above the valence-band top and 1.48 eV below the conduction-band bottom. It takes more than one electron at once (negative U), and there the charge −3 lies 1.32 eV higher.", "Counting from the valence-band top, the study from r²SCAN's energies, in HSE06's gap of 5.7 eV, has (+4/+2) at 1.98 eV; (+2/+1) at 3.32 eV; (+1/0) at 3.54 eV; (0/−2) at 3.56 eV; (−2/−4) at 4.39 eV. That puts (+4/+2) 3.71 eV, (+2/+1) 2.36 eV, (+1/0) 2.14 eV, (0/−2) 2.12 eV and (−2/−4) 1.30 eV below HSE06's conduction-band bottom.", "At a charge of +2, it has 2 O at 1.30 Å. At a charge of +1, with one unpaired electron and 51% of the atoms' spin on one C, it has 2 O at 1.42 Å. At a charge of +4, it has 4 O at 1.37 to 1.42 Å, and 3 O atoms have moved 0.7 to 0.9 Å towards it. At a charge of −2, it has 1 O at 1.39 Å, and one O atom has moved 1.4 Å away from it. At a charge of −4, it has 4 Hf at 2.09 to 2.16 Å, and one O atom has moved 3.2 Å away from it.", "At a charge of 0 it can rearrange, but the best such structure that was found misses being stable by 0.07 eV where it comes nearest: it has 2 O at 1.45 to 1.62 Å.", "The defect's own relaxation in DD-RSH-CAM gained 0.52 eV at +4, 0.63 eV at +3, 0.07 eV at +2, 0.02 eV at +1, 0.01 eV at 0, 0.02 eV at −1, 0.01 eV at −2, 0.48 eV at −3 and 0.50 eV at −4.", "The following capture's numbers are only for information, and aren't settled, since one of its two states isn't counted as stable. At a charge of −2 the defect can capture a hole from the valence-band top, which frees 4.18 eV. Of that relaxation, 0.35 eV is the correction for the cell's size, mostly for the ions' polarisation beyond it. The motion and its forces are only those within the cell. An atom moves by 1.5 Å or more, even to the nearest copy of the final structure. By the forces that set off that motion, the phonons' mean energy is 74 meV, and so the Huang–Rhys factor is 18. That makes the band 0.73 eV wide at half its height in the cold, and 0.78 eV at 300 K. The two states' parabolas cross 1.6 eV up, which is the classical barrier to capture without light. Any error in DD-RSH-CAM's gap passes into these energies. This capture is at the level (−1/−2), 4.18 eV above the valence-band top and 2.66 eV below the conduction-band bottom. That isn't among the levels above, since the state at a charge of −1 misses being stable by 0.26 eV where it comes nearest. In that state, with one unpaired electron and 48% of the atoms' spin on one C, it has 1 O at 1.44 Å.", "The study stops at a charge of −4, though the defect may have room for more electrons. So a level may be missing where the Fermi level is high."]}, "run_times": ["HSE06 single point, with a search for lower states, in our DFT code (72 atoms): 23 s on one H200.", "HSE06 relaxation, with a search for lower states, in our DFT code, 2 runs (72 to 73 atoms): 16 to 21 s each on one H100.", "HSE06 band edges of the host in our DFT code (12 atoms): 18 s on 16 vCPUs (AMD EPYC).", "HSE06 relaxation of the host's own cell in our DFT code (12 atoms): 77 s on 8 vCPUs (AMD EPYC).", "HSE06 band edges of the host in our DFT code (12 atoms): 34 s on 8 vCPUs (AMD EPYC).", "HSE06 relaxation, with a search for lower states, in our DFT code, 5 runs (73 atoms): 18 to 30 s each on one H200.", "HSE06 relaxation, with a search for lower states, in our DFT code, 7 runs (73 atoms): 574 to 1,335 s each on 8 vCPUs (AMD EPYC).", "DD-RSH-CAM single point, with a search for lower states, in our DFT code (72 atoms): 29 s on one H100.", "DD-RSH-CAM relaxation, with a search for lower states, in our DFT code, 5 runs (72 to 73 atoms): 29 to 46 s each on one H200.", "DD-RSH-CAM band edges of the host in our DFT code (12 atoms): 44 s on 16 vCPUs (AMD EPYC).", "DD-RSH-CAM relaxation of the host's own cell in our DFT code (12 atoms): 110 s on 8 vCPUs (AMD EPYC).", "DD-RSH-CAM band edges of the host in our DFT code (12 atoms): 155 s on 8 vCPUs (Intel Xeon).", "DD-RSH-CAM relaxation, with a search for lower states, in our DFT code, 2 runs (73 atoms): 47 to 59 s each on one H100.", "DD-RSH-CAM relaxation, with a search for lower states, in our DFT code, 7 runs (73 atoms): 1,164 to 3,325 s each on 8 vCPUs (AMD EPYC, Intel Xeon).", "HSE06 single point, with a search for lower states, in our DFT code (73 atoms): 857 s on 8 vCPUs (Intel Xeon).", "DD-RSH-CAM single point, with a search for lower states, in our DFT code (73 atoms): 2,300 s on 8 vCPUs (Intel Xeon).", "HSE06 single point of a reference in our DFT code (4 atoms): 24 s on 8 vCPUs (AMD EPYC).", "r²SCAN single point, with a search for lower states, in our DFT code, 7 runs (72 to 73 atoms): 40 to 171 s each on 8 vCPUs (AMD EPYC, AMD EPYC 9755, Intel Xeon).", "r²SCAN single point of a reference in our DFT code (4 atoms): 4 s on 8 vCPUs (AMD EPYC).", "G₀W₀ of the host in our DFT code (12 atoms): 7 s on 32 vCPUs (AMD EPYC).", "G₀W₀ of a doped supercell in our DFT code, 3 runs (73 atoms): 85 to 105 s each on 16 vCPUs (AMD EPYC)."]}